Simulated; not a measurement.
{"series": "AlH(CH3)* → AlH* + CH3*, on the clean faces of conductors", "what_changes": "the face", "about": "These values are gathered from the members' own records, and the series may have further members that aren't given here. A pair of members is compared in the methods that have both. The methods disagree on it if two put it in opposite orders, each by more than any stated margin, and it's otherwise too close to tell if one is within that margin. Signs are counted likewise. A percentage is null where the mean size is within the margin. Agreement between methods doesn't show that they're right.", "quantities": [{"quantity": "the reaction's energy, in eV", "methods_and_checks": ["Plane-wave PAW DFT. rev-vdW-DF2 made the structures and vibrations, from starts that learned potentials proposed, and r²SCAN+rVV10, optB88-vdW and RPBE are single points on those structures. optB88-vdW is close kin to rev-vdW-DF2, so their agreement shows little, and RPBE has no dispersion, so it binds large fragments too weakly. A star marks what is adsorbed. Each fragment is alone in its cell on a clean face, where a film that grows is crowded and rough. Energies are electronic, with no zero-point energy unless they say so. Against 9 binding energies of H, O and small molecules on Ru, Rh and Ir, derived from measurements, the mean absolute error was 0.33 eV (29% of the mean size) in rev-vdW-DF2, 0.49 (43%) in r²SCAN+rVV10, 0.33 (29%) in optB88-vdW and 0.29 (25%) in RPBE. In rev-vdW-DF2, all of them were too strong. RPBE's error is mostly that of NH₃ and two alkanes, which it binds too weakly or not at all. In rev-vdW-DF2, 7 differences between them of over 0.2 eV (0.61 on average) were 25% off, and 100% had the right sign. So rev-vdW-DF2 missed our pass mark (0.2 eV and 25%, with differences under 50% off and 85% right in sign). Trends between faces are barely tested. No measured case had a halogen, a precursor or a large ligand, or was on Mo or a compound. In all 26 whole reactions that were checked against tabulated enthalpies (of metal halides, carbonyls and RuO₄), all four methods put the way from the gaseous precursor to the film too far uphill, by a mean 1.6 to 1.9 eV a molecule (47% to 57% of the mean size). Their spread doesn't show this error, and how it's shared among the steps is unknown."], "members": [{"member": "Al₃Sc(111)", "rev-vdW-DF2": 0.48, "r²SCAN+rVV10": 0.4, "optB88-vdW": 0.49, "RPBE": 0.64}, {"member": "Al₃Ta(110)", "rev-vdW-DF2": 0.71, "r²SCAN+rVV10": 0.95, "optB88-vdW": 0.68, "RPBE": 0.72}, {"member": "Al₃Ti(110)", "rev-vdW-DF2": 0.53, "r²SCAN+rVV10": 0.63, "optB88-vdW": 0.52, "RPBE": 0.55}, {"member": "CoAl(110)", "rev-vdW-DF2": 0.65, "r²SCAN+rVV10": 0.67, "optB88-vdW": 0.7, "RPBE": 0.94}, {"member": "D0₂₃-ZrAl₃(110)", "rev-vdW-DF2": 0.4, "r²SCAN+rVV10": 0.42, "optB88-vdW": 0.39, "RPBE": 0.41}, {"member": "IrAl(110)", "note": "AlH(CH3)* is 0.80 eV higher in rev-vdW-DF2 in the lowest pose found with no bond past the usual limit.", "rev-vdW-DF2": 0.85, "r²SCAN+rVV10": 1.0, "optB88-vdW": 0.81, "RPBE": 1.03}, {"member": "NiAl(100)", "rev-vdW-DF2": -0.22, "r²SCAN+rVV10": -0.16, "optB88-vdW": -0.27, "RPBE": -0.18}, {"member": "NiAl(110)", "rev-vdW-DF2": 0.83, "r²SCAN+rVV10": 0.81, "optB88-vdW": 0.87, "RPBE": 1.09}, {"member": "Ni₂Al₃(10-11)", "rev-vdW-DF2": -0.13, "r²SCAN+rVV10": -0.16, "optB88-vdW": -0.17, "RPBE": -0.02}, {"member": "RhAl(110)", "note": "AlH(CH3)* is 0.62 eV higher in rev-vdW-DF2 in the lowest pose found with no bond past the usual limit.", "rev-vdW-DF2": 0.84, "r²SCAN+rVV10": 0.88, "optB88-vdW": 0.86, "RPBE": 1.11}, {"member": "RuAl(100)", "rev-vdW-DF2": 0.14, "r²SCAN+rVV10": 0.44, "optB88-vdW": 0.1, "RPBE": 0.11}, {"member": "RuAl(110)", "rev-vdW-DF2": 0.65, "r²SCAN+rVV10": 0.67, "optB88-vdW": 0.77, "RPBE": 1.08}, {"member": "γ-TiAl(110)", "rev-vdW-DF2": 0.4, "r²SCAN+rVV10": 0.49, "optB88-vdW": 0.38, "RPBE": 0.42}, {"member": "η₂-CuAl(001)", "rev-vdW-DF2": 0.01, "r²SCAN+rVV10": 0.11, "optB88-vdW": -0.01, "RPBE": 0.15}, {"member": "θ-CuAl₂(001)", "rev-vdW-DF2": 0.14, "r²SCAN+rVV10": 0.21, "optB88-vdW": 0.2, "RPBE": 0.24}, {"member": "θ-CuAl₂(101)", "rev-vdW-DF2": 0.24, "r²SCAN+rVV10": 0.09, "optB88-vdW": 0.28, "RPBE": 0.25}], "agreement": {"margin": 0.05, "all methods but RPBE": {"on_each_member's_sign": {"agree": 15, "disagree": 0, "too_close_to_tell": 1}, "on_each_pair's_order": {"agree": 96, "disagree": 8, "too_close_to_tell": 16}}, "all methods": {"on_each_member's_sign": {"agree": 14, "disagree": 0, "too_close_to_tell": 2}, "on_each_pair's_order": {"agree": 93, "disagree": 11, "too_close_to_tell": 16}}, "r²SCAN+rVV10 against rev-vdW-DF2": {"on_each_member's_sign": {"agree": 15, "disagree": 0, "too_close_to_tell": 1}, "on_each_pair's_order": {"agree": 99, "disagree": 5, "too_close_to_tell": 16}, "mean_difference": 0.0581, "mean_absolute_difference_as_percent_of_the_mean_size": 20.6, "mean_absolute_difference_in_changes_between_members_as_percent_of_their_mean_size": 30.8}, "optB88-vdW against rev-vdW-DF2": {"on_each_member's_sign": {"agree": 15, "disagree": 0, "too_close_to_tell": 1}, "on_each_pair's_order": {"agree": 110, "disagree": 1, "too_close_to_tell": 9}, "mean_difference": 0.005, "mean_absolute_difference_as_percent_of_the_mean_size": 8.3, "mean_absolute_difference_in_changes_between_members_as_percent_of_their_mean_size": 13.0}, "RPBE against rev-vdW-DF2": {"on_each_member's_sign": {"agree": 14, "disagree": 0, "too_close_to_tell": 2}, "on_each_pair's_order": {"agree": 106, "disagree": 2, "too_close_to_tell": 12}, "mean_difference": 0.126, "mean_absolute_difference_as_percent_of_the_mean_size": 28.8, "mean_absolute_difference_in_changes_between_members_as_percent_of_their_mean_size": 36.4}}}, {"quantity": "the barrier, as the rise from the reactants to the highest of them, the top and the products, in eV", "methods_and_checks": ["Plane-wave PAW DFT. rev-vdW-DF2 made the structures and vibrations, from starts that learned potentials proposed, and r²SCAN+rVV10, optB88-vdW and RPBE are single points on those structures. optB88-vdW is close kin to rev-vdW-DF2, so their agreement shows little, and RPBE has no dispersion, so it binds large fragments too weakly. A star marks what is adsorbed. Each fragment is alone in its cell on a clean face, where a film that grows is crowded and rough. Energies are electronic, with no zero-point energy unless they say so. Against 15 barriers of small molecules on Ru, Rh, Ir and NiAl, derived from measurements (three are those of functionals that match molecular beams, one of them RPBE), the mean absolute error was 0.41 eV (46% of the mean size) in rev-vdW-DF2, 0.50 (55%) in r²SCAN+rVV10, 0.35 (39%) in optB88-vdW and 0.16 (18%) in RPBE. On average rev-vdW-DF2 put the 7 from the gas 0.56 eV (77%) too low, the 5 splittings on the surface 0.29 eV (31%) too low and the 3 recombinations 0.28 eV (22%) too high. In rev-vdW-DF2, 29 differences between them of over 0.2 eV (0.87 on average) were 58% off, and 86% had the right sign. So rev-vdW-DF2 missed our pass mark (0.2 eV and 25%, with differences under 50% off and 85% right in sign). RPBE met it. Trends between faces are barely tested. No measured case had a halogen, a precursor or a large ligand, or was on Mo or a silicide. In all 26 whole reactions that were checked against tabulated enthalpies (of metal halides, carbonyls and RuO₄), all four methods put the way from the gaseous precursor to the film too far uphill, by a mean 1.6 to 1.9 eV a molecule (47% to 57% of the mean size). Their spread doesn't show this error, and how it's shared among the steps is unknown."], "members": [{"member": "Al₃Sc(111)", "rev-vdW-DF2": 1.28, "r²SCAN+rVV10": 1.24, "optB88-vdW": 1.31, "RPBE": 1.42}, {"member": "Al₃Ta(110)", "rev-vdW-DF2": 0.78, "r²SCAN+rVV10": 0.95, "optB88-vdW": 0.8, "RPBE": 0.9}, {"member": "Al₃Ti(110)", "note": "The saddle's mode hardly changes the reacting Al–C distance, so it's mainly another motion, such as a turn, a slide or an approach to the slab.", "rev-vdW-DF2": 0.55, "r²SCAN+rVV10": 0.63, "optB88-vdW": 0.56, "RPBE": 0.61}, {"member": "CoAl(110)", "rev-vdW-DF2": 1.64, "r²SCAN+rVV10": 1.82, "optB88-vdW": 1.58, "RPBE": 1.82}, {"member": "D0₂₃-ZrAl₃(110)", "rev-vdW-DF2": 0.54, "r²SCAN+rVV10": 0.62, "optB88-vdW": 0.54, "RPBE": 0.63}, {"member": "IrAl(110)", "note": "AlH(CH3)* is 0.80 eV higher in rev-vdW-DF2 in the lowest pose found with no bond past the usual limit. ", "rev-vdW-DF2": 1.44, "r²SCAN+rVV10": 1.5, "optB88-vdW": 1.48, "RPBE": 1.73}, {"member": "NiAl(100)", "note": "The Al–C distance is already 2.83 Å in the minimum before this saddle, which is past what counts as a bond.", "rev-vdW-DF2": 0.72, "r²SCAN+rVV10": 0.81, "optB88-vdW": 0.71, "RPBE": 0.88}, {"member": "NiAl(110)", "rev-vdW-DF2": 1.0, "r²SCAN+rVV10": 1.09, "optB88-vdW": 0.96, "RPBE": 1.24}, {"member": "Ni₂Al₃(10-11)", "rev-vdW-DF2": 0.57, "r²SCAN+rVV10": 0.56, "optB88-vdW": 0.57, "RPBE": 0.74}, {"member": "RhAl(110)", "note": "AlH(CH3)* is 0.62 eV higher in rev-vdW-DF2 in the lowest pose found with no bond past the usual limit. ", "rev-vdW-DF2": 1.35, "r²SCAN+rVV10": 1.47, "optB88-vdW": 1.28, "RPBE": 1.55}, {"member": "RuAl(100)", "rev-vdW-DF2": 0.44, "r²SCAN+rVV10": 0.77, "optB88-vdW": 0.38, "RPBE": 0.57}, {"member": "RuAl(110)", "rev-vdW-DF2": 1.49, "r²SCAN+rVV10": 1.56, "optB88-vdW": 1.53, "RPBE": 1.87}, {"member": "γ-TiAl(110)", "note": "In DFT a rough band between a minimum of the reactants and one of the products showed no saddle above both, so the top is the highest minimum on it.", "rev-vdW-DF2": 0.47, "r²SCAN+rVV10": 0.49, "optB88-vdW": 0.48, "RPBE": 0.55}, {"member": "η₂-CuAl(001)", "rev-vdW-DF2": 0.76, "r²SCAN+rVV10": 0.9, "optB88-vdW": 0.74, "RPBE": 1.0}, {"member": "θ-CuAl₂(001)", "rev-vdW-DF2": 0.46, "r²SCAN+rVV10": 0.46, "optB88-vdW": 0.56, "RPBE": 0.66}, {"member": "θ-CuAl₂(101)", "rev-vdW-DF2": 0.77, "r²SCAN+rVV10": 0.63, "optB88-vdW": 0.77, "RPBE": 0.94}], "agreement": {"margin": 0.05, "all methods but RPBE": {"on_each_member's_sign": {"agree": 16, "disagree": 0}, "on_each_pair's_order": {"agree": 95, "disagree": 7, "too_close_to_tell": 18}}, "all methods": {"on_each_member's_sign": {"agree": 16, "disagree": 0}, "on_each_pair's_order": {"agree": 94, "disagree": 10, "too_close_to_tell": 16}}, "r²SCAN+rVV10 against rev-vdW-DF2": {"on_each_member's_sign": {"agree": 16, "disagree": 0}, "on_each_pair's_order": {"agree": 100, "disagree": 4, "too_close_to_tell": 16}, "mean_difference": 0.0775, "mean_absolute_difference_as_percent_of_the_mean_size": 11.4, "mean_absolute_difference_in_changes_between_members_as_percent_of_their_mean_size": 24.8}, "optB88-vdW against rev-vdW-DF2": {"on_each_member's_sign": {"agree": 16, "disagree": 0}, "on_each_pair's_order": {"agree": 103, "disagree": 0, "too_close_to_tell": 17}, "mean_difference": -0.000625, "mean_absolute_difference_as_percent_of_the_mean_size": 3.6, "mean_absolute_difference_in_changes_between_members_as_percent_of_their_mean_size": 10.5}, "RPBE against rev-vdW-DF2": {"on_each_member's_sign": {"agree": 16, "disagree": 0}, "on_each_pair's_order": {"agree": 103, "disagree": 0, "too_close_to_tell": 17}, "mean_difference": 0.178, "mean_absolute_difference_as_percent_of_the_mean_size": 20.0, "mean_absolute_difference_in_changes_between_members_as_percent_of_their_mean_size": 19.6}}}]}